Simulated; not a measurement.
{"formula": "Li4WO5", "space_group": "P-1", "property": "point defect", "of": {"defect": "interstitial H"}, "method": {"name": "DD-RSH-CAM supercell at one k-point, with the atoms held where r²SCAN left them after a search in PBEsol, and corrected for its size", "program": "VASP 6.6.1, with our DFT code for the band gap and the permittivities, and pydefect 0.10.1 for the correction"}, "notes": ["Charges from +1 to −1 were calculated, in a supercell of 100 atoms whose images lie 10.1 Å apart. There, at one mean-value k-point, away from Γ, VASP relaxed eleven defect structures with PBEsol, and then, with r²SCAN, the best at each charge that the defect held. A relaxation stops, often at its first step in the second functional, once it is predicted to gain under 4 meV more in the first or 8 meV in the second, and that gain is counted. One that runs out of steps may have up to 50 meV left. The size correction (after Kumagai and Oba) uses a static permittivity of 15 to 23 by axis.", "Only its likeliest places were calculated, so a lower one may have been missed. Only the nearest neighbours are listed, so longer bonds may be left out.", "The remaining notes are on the crystal's structure and ground state.", "In a wide-gap oxide of Ti, V, Nb, Ta, Mo or W, the gap in r²SCAN is typically 0 to 15% below the measured edge of absorption, by our tests."], "caution": "Some of these results are doubtful; see the notes after them.", "structure": {"cell": {"a": 5.059, "b": 5.094, "c": 7.703, "alpha": 108.5, "beta": 101.8, "gamma": 101.29}, "sites": [["Li", "1a", 0, 0, 0], ["Li", "1f", 0.5, 0, 0.5], ["Li", "2i", 0.0703, 0.1929, 0.6977], ["Li", "2i", 0.1945, 0.3846, 0.3893], ["Li", "2i", 0.2788, 0.5965, 0.0982], ["W", "2i", 0.3917, 0.7795, 0.7821], ["O", "2i", 0.0737, 0.6094, 0.8451], ["O", "2i", 0.1663, 0.8118, 0.5722], ["O", "2i", 0.2779, 0.0107, 0.249], ["O", "2i", 0.3684, 0.1752, 0.9583], ["O", "2i", 0.4494, 0.4313, 0.664]], "relaxed_in": "r²SCAN", "starting_structure": "a calculated one from the Open Quantum Materials Database"}, "values": {"host_band_gap_eV": 6.64, "stable_charges": [1, 0, -1], "further_charges_may_be_stable": true, "transition_levels": [{"charges": "+1/0", "above_valence_band_eV": 4.92, "below_conduction_band_eV": 1.72}, {"charges": "0/-1", "above_valence_band_eV": 6.62, "below_conduction_band_eV": 0.02}]}, "ground_state": {"method": "r²SCAN", "program": "our DFT code", "energy_above_hull_meV_per_atom": 0, "magnetic_order": "none"}, "notes_on_the_results": {"notes": ["VASP then ran DD-RSH-CAM on four of the defect's structures and on the perfect cell, with the atoms held. Those are the states that were stable in r²SCAN or might become so, and the hybrid hasn't tested any other charge. The valence-band top is the perfect cell's highest level, moved by r²SCAN's step from its k-point to the true top, and the gap of 6.6 eV is DD-RSH-CAM's by our DFT code. These values leave out spin–orbit coupling, which narrows the ground state's gap by 0.07 eV. DD-RSH-CAM's share of exact exchange falls from 100% at short range to 27% at long range, which is the inverse of the crystal's electronic permittivity, and is half way between at 0.3 Å. Where a band edge is made of d levels whose shell isn't full, DD-RSH-CAM's gap can be far too wide: by 1 to 3 eV in the monoxides from MnO to NiO (Liu et al., 2020, J. Phys.: Condens. Matter 32, 015502). In our tests it is 0.7 eV too wide in TiO₂, whose shell is empty, and in LiCoO₂, whose cobalt has no moment, it is 6.5 eV where HSE06 gives 4.2.", "As the Fermi level rises through the gap, the defect's charge goes from +1 to 0, then −1. (+1/0) lies 4.92 eV above the valence-band top and 1.72 eV below the conduction-band bottom. (0/−1) lies 6.62 eV above the valence-band top and 0.02 eV below the conduction-band bottom.", "Counting from the valence-band top, the study from r²SCAN's energies, in HSE06's gap of 5.1 eV, has (+1/0) at 3.75 eV. That puts (+1/0) 1.31 eV below HSE06's conduction-band bottom. That study's energy at a charge of 0 isn't plain r²SCAN's, whose self-interaction tends to spread a carrier. The trapped electron's energy is taken from its orbital, as calculated in the same structure without that carrier.", "At a charge of +1, it has 1 O at 0.99 Å. At a charge of 0, with one unpaired electron and 81% of the atoms' spin on one W, it has 1 O at 0.97 Å. At a charge of −1, it has 1 W at 1.65 Å, 3 Li at 1.76 to 1.91 Å and 3 O at 1.96 to 2.00 Å.", "With self-interaction taken out, the study in r²SCAN traps an electron 1.31 eV from the conduction-band bottom, at a charge of 0. Methods can differ by half an eV or more on such a carrier, even on one structure.", "No starting structure put a second electron into the first one's distortion, so a state with two may lie lower than any here, which would deepen its level or add one.", "The level (0/−1) lies so near the conduction-band bottom that the charge −1 may not be stable. In the study in r²SCAN, the last electron at a charge of −1 is bound hardly more deeply, if at all, than one that traps itself in the perfect crystal, which gains 0.86 eV with its self-interaction avoided. So it may belong or pass to the host, and that charge may not be stable.", "The remaining notes are on the crystal's structure and ground state.", "Learned potentials relaxed some other structures of this formula and put them higher, and DFT didn't calculate them, so one may still be lower."], "on_the_method": {"known_error": "This sort of defect wasn't checked systematically, but donors' levels deeper than 0.1 eV were 0.4 eV from measured ones on average, and anion vacancies' 0.2 eV."}}, "run_times": {"this_property": ["Our DFT code, r²SCAN DFPT permittivity and Born charges with their ground state (20 atoms, 72 k-points, further k-points of its own for the field's response): 15 s on 16 vCPUs (AMD EPYC).", "Our DFT code, RPA@r²SCAN dielectric matrix at one q-point with its ground state (20 atoms, 4 k-points, 738 empty bands, 150 eV screening cutoff): 26 s on 16 vCPUs (Intel Xeon).", "Our DFT code, DD-RSH-CAM single point (20 atoms, 40 k-points): 74 s on 16 vCPUs (Intel Xeon).", "Our DFT code, DD-RSH-CAM's screened stand-in single point with band energies (20 atoms, 40 k-points, bands at 7 k-points): 90 s on 16 vCPUs (AMD EPYC).", "Our DFT code, r²SCAN single point (20 atoms, 72 k-points): 14 s on 4 vCPUs (AMD EPYC).", "Our DFT code, HSE06 single point with band energies (20 atoms, 40 k-points, bands at 7 k-points): 95 s on 16 vCPUs (AMD EPYC).", "Our DFT code, r²SCAN single point with band energies (20 atoms, 120 k-points, bands at 4 k-points): 5 s on 16 vCPUs (AMD EPYC).", "Our DFT code, r²SCAN DFPT Γ-point phonons, permittivity and Born charges with their ground state (20 atoms, 72 k-points, further k-points of its own for the field's response): 46 s on 16 vCPUs (AMD EPYC).", "pydefect, finite-size charge corrections, 20 runs: 2 to 4 s each on 4 vCPUs, summing to 49 s.", "Its runs, timed or not, include those on the perfect crystal, and the semilocal search for the defect's structures."]}}